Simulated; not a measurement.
{"formula": "SrMg5P4", "space_group": "P-3m1", "property": "electronic permittivity and Born charges", "method": {"name": "HSE06 perturbation theory, with the ions held, on the structure from r²SCAN", "program": "dft", "known_error": "In our tests of HSE06 on 19 crystals without moments, the electronic permittivity was typically 2% from the measured one, and at worst 35% too low."}, "notes": ["The indices and the reflectance, at normal incidence, hold well below the gap and above the vibrations, and the polarisability is by Clausius and Mossotti's relation. A single permittivity is a mean over directions, and the single index and the reflectance follow from the mean electronic permittivity. The principal indices are listed lowest first, and the birefringence is their spread.", "Tensors have x along a and y in the plane of a and b, and a Born tensor is that of the atom at its site's listed position, with a row for each direction of the field. An element's sites are numbered in the structure's order.", "The structure's stability wasn't tested in HSE06.", "The remaining notes are on the crystal's structure and ground state.", "The gap in r²SCAN is typically 20 to 30% too narrow, by our tests."], "caution": "Some of these results are doubtful; see the notes after them.", "values": {"electronic_permittivity": 7.34, "refractive_index": 2.71, "principal_refractive_indices": [2.686, 2.686, 2.754], "birefringence": 0.068, "reflectance_below_the_gap": 0.212, "electronic_polarisability_Å3_per_formula_unit": 34.5, "electronic_permittivity_tensor": [[7.21, 0, 0], [0, 7.21, 0], [0, 0, 7.58]], "born_charges_e": [{"site": "Sr", "mean": 2.49, "tensor": [[2.2, 0, 0], [0, 2.2, 0], [0, 0, 3.08]]}, {"site": "Mg1", "mean": 2.58, "tensor": [[2.73, 0, 0], [0, 2.73, 0], [0, 0, 2.3]]}, {"site": "Mg2", "mean": 1.68, "tensor": [[1.72, 0, 0], [0, 1.72, 0], [0, 0, 1.59]]}, {"site": "Mg3", "mean": 1.87}, {"site": "P1", "mean": -3.06, "tensor": [[-3.17, 0, 0], [0, -3.17, 0], [0, 0, -2.83]]}, {"site": "P2", "mean": -3.03, "tensor": [[-2.89, 0, 0], [0, -2.89, 0], [0, 0, -3.32]]}]}, "structure": {"cell": {"a": 4.221, "c": 13.795}, "sites": [["Sr", "1a", 0, 0, 0], ["Mg", "1b", 0, 0, 0.5], ["Mg", "2d", "1/3", "2/3", 0.1974], ["Mg", "2d", "1/3", "2/3", 0.666], ["P", "2d", "1/3", "2/3", 0.3894], ["P", "2d", "1/3", "2/3", 0.8585]], "relaxed_in": "r²SCAN", "starting_structure": "a calculated one, made by putting other elements into a structure from the Materials Project or the Crystallography Open Database and relaxing it with the learned potential PET-OMat"}, "ground_state": {"method": "r²SCAN", "program": "dft", "energy_above_hull_meV_per_atom": 25, "magnetic_order": "none"}, "notes_on_the_results": {"notes": ["Those differ slightly, which adds to the error of any difference between the runs, and can by itself fail a check.", "The field's first k-mesh was too coarse, so HSE06's response is from a finer one."]}, "run_times": {"this_property": ["HSE06 single point (10 atoms, 36 k-points): 7 s on 16 vCPUs (AMD EPYC).", "HSE06 DFPT permittivity and Born charges with their ground state (10 atoms, 36 k-points): 4.7 min on 16 vCPUs (AMD EPYC).", "r²SCAN DFPT permittivity and Born charges with their ground state (10 atoms, 36 k-points): 41 s on 4 vCPUs (Intel Xeon).", "r²SCAN DFPT permittivity and Born charges with their ground state (10 atoms, 98 k-points, further k-points of its own for the field's response): 22 s on 16 vCPUs (AMD EPYC).", "HSE06 DFPT permittivity and Born charges with their ground state (10 atoms, 98 k-points, further k-points of its own for the field's response): 65 s on 32 vCPUs (AMD EPYC).", "Together these used 2.0 vCPU-hours."]}}